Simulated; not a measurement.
{"material": "amorphous B₅₅Si₄₅ oxide", "family": "silicate glasses and oxynitrides", "design": {"base": "B", "second": "Si", "second_percent": 45, "third": null, "third_percent": 0, "fourth": null, "fourth_percent": 0, "nitrogen": 0}, "nominal_atomic_percent": {"B": 20.18, "O": 63.3, "Si": 16.51}, "method": "One cell of this glass, which learned potentials quenched from the melt and DFT then relaxed. One cell's values scatter about the glass's. Springs kept the hot anions from pairing. So fast a quench leaves more disorder than a real glass has, and the composition may really crystallise or unmix. VASP then calculated the cells in r²SCAN+rVV10 at one k-point, without spin. A learned potential proposes how the ions follow a strain or a field, and directions in which it slides are pinned. That can leave one cell's modulus a fifth too high. The moduli are Voigt's averages, an upper bound. Neighbours are counted within 1.32 times the cation's usual distance to its three nearest anions, and their means are over the cations. The mean bond length averages each kind of bond's median. The formation energy is from the elements' crystals and molecules, with no correction. The electrons' responses are plain r²SCAN's. The spectrum is of independent electrons on a finer mesh, with the empty bands raised by HSE06's shift. Tauc's line is fitted where α is 30,000 to 200,000 per cm, and no gap is given where it ends well below the cells' lowest transitions. The index is at 633 nm, from ε∞ in a finite field, with that spectrum's dispersion.", "check_against_measurements": {"summary": "Against measurements on dense films and bulk glasses of oxides and oxynitrides, this method's mean error, and its root-mean-square error in a change, were: density 1% low and 5% (45 cases); Young's modulus 18% low and 21% (29 cases); index 1% high and 3% (34 cases); dielectric constant κ 3% low and 37% (76 cases); Tauc gap 13% low and 23% (31 cases, and 1 with no value). Over amorphous materials of all sorts, they were 1% high and 2% for 50 bond lengths, and 1% high and 13% for 53 coordination numbers. No formation energy or thermal conductivity was compared.", "properties": {"density": {"bar": "met", "least_change_taken_as_resolved": "12%"}, "Young's modulus": {"bar": "missed, with an error in a change of 21% (23% among films), against a bar of 11% and 64% for predicting no change", "least_change_taken_as_resolved": "26%"}, "refractive index": {"bar": "missed, with an error in a change of 4.1% among films, against a bar of 3.5% and 19% for predicting no change", "least_change_taken_as_resolved": "7%"}, "dielectric constant κ": {"bar": "missed, with an error in a change of 37% (45% among films), against a bar of 15% and 90% for predicting no change", "least_change_taken_as_resolved": "57%"}, "Tauc gap": {"bar": "missed, with an error in a change of 23%, against a bar of 9% and 39% for predicting no change", "least_change_taken_as_resolved": "26%"}, "mean bond length": {"bar": "missed, with an error in a change of 2.7% among films, against a bar of 2% and 22% for predicting no change", "least_change_taken_as_resolved": "4%"}, "mean coordination number": {"bar": "missed, with an error in a change of 13% (15% among films), against a bar of 10% and 69% for predicting no change", "least_change_taken_as_resolved": "17%"}}}, "atoms_in_the_cell": {"B": 20, "O": 64, "Si": 17}, "density_g_per_cm3": 2.002, "youngs_modulus_gpa": 35.047, "mean_coordination": 3.459, "mean_bond_length_angstrom": 1.5, "formation_energy_ev_per_atom": -2.752, "static_dielectric_constant": 3.508, "refractive_index": 1.453, "tauc_gap_ev": 8.322, "bulk_modulus_gpa": 29.269, "shear_modulus_gpa": 13.475, "electronic_dielectric_constant": 2.091, "hse06_gap_between_levels_at_gamma_ev": 7.6, "failures": [], "structure_from_the_learned_potential": {"cubic_cell_side_angstrom": 11.159, "positions_angstrom": {"B": [[6.097, 7.063, 1.965], [5.423, 9.846, 4.076], [0.017, 9.489, 4.706], [11.022, 5.123, 7.072], [5.878, 2.527, 5.543], [10.485, 7.81, 10.936], [8.143, 2.243, 5.988], [4.01, 9.449, 5.996], [8.434, 1.478, 1.123], [7.203, 8.369, 3.449], [8.232, 7.22, 10.269], [10.57, 9.997, 8.443], [1.303, 4.093, 5.211], [6.9, 5.073, 10.614], [3.517, 0.358, 6.978], [3.639, 1.776, 8.795], [6.862, 8.796, 0.345], [3.903, 7.089, 5.291], [7.902, 6.359, 6.029], [3.036, 6.159, 10.46]], "O": [[8.065, 5.581, 4.921], [2.563, 5.641, 1.959], [6.914, 10.072, 0.835], [0.934, 4.834, 6.285], [8.062, 9.391, 3.132], [5.163, 2.833, 1.433], [5.989, 7.867, 0.869], [3.113, 2.057, 2.988], [9.949, 8.885, 7.969], [10.284, 4.117, 7.636], [5.858, 10.774, 3.176], [0.168, 10.786, 5.131], [2.368, 3.251, 5.337], [0.296, 4.521, 1.412], [4.73, 2.12, 4.963], [4.053, 10.269, 7.086], [4.764, 6.096, 5.6], [0.511, 8.132, 10.336], [5.054, 6.305, 2.333], [2.704, 0.93, 9.313], [0.036, 9.25, 3.366], [0.453, 10.582, 7.765], [2.354, 0.516, 6.288], [10.418, 2.014, 9.209], [2.61, 3.308, 0.754], [8.744, 3.067, 5.069], [4.025, 2.885, 9.472], [7.459, 6.136, 10.016], [7.759, 2.612, 0.838], [6.985, 3.772, 3.156], [1.838, 5.487, 10.645], [10.14, 10.561, 9.61], [0.136, 1.811, 6.69], [0.777, 0.817, 11.046], [0.719, 4.253, 3.991], [3.736, 8.136, 6.151], [6.959, 6.061, 6.97], [9.423, 1.031, 0.332], [4.285, 10.033, 4.775], [10.715, 6.424, 7.323], [8.085, 0.778, 2.261], [4.026, 4.378, 3.698], [2.412, 9.935, 10.769], [7.229, 7.187, 2.772], [6.921, 1.669, 5.714], [11.039, 8.451, 5.591], [8.747, 1.982, 7.175], [6.828, 4.947, 0.817], [8.651, 7.49, 6.17], [4.694, 4.868, 7.856], [4.18, 5.446, 10.296], [3.212, 6.954, 4.119], [3.089, 7.505, 10.549], [6.109, 8.647, 4.257], [6.083, 3.827, 5.927], [1.619, 8.253, 1.54], [0.004, 6.621, 3.042], [4.138, 1.441, 7.578], [9.577, 7.095, 10.22], [6.323, 4.102, 9.825], [3.409, 0.888, 0.686], [10.237, 8.114, 1.099], [7.699, 8.464, 10.498], [9.453, 4.538, 3.007]], "Si": [[5.628, 5.208, 6.606], [8.263, 4.239, 4.05], [10.208, 2.496, 7.685], [2.308, 0.371, 10.777], [3.718, 5.818, 3.053], [3.535, 2.946, 4.263], [0.768, 0.334, 6.464], [10.488, 0.832, 10.314], [4.793, 4.292, 9.349], [3.627, 2.275, 1.471], [1.812, 4.683, 0.894], [0.187, 8.052, 2.301], [10.977, 5.02, 2.886], [1.905, 8.463, 11.111], [10.122, 7.817, 6.764], [7.251, 10.576, 2.344], [6.634, 3.512, 1.588]]}}, "structure_relaxed_by_dft": {"cubic_cell_side_angstrom": 11.252, "positions_angstrom": {"B": [[5.946, 6.743, 1.724], [5.964, 10.01, 3.991], [11.072, 9.607, 4.686], [11.202, 5.341, 7.138], [5.864, 2.707, 5.715], [10.645, 7.719, 10.996], [8.135, 2.453, 6.244], [4.364, 9.911, 5.851], [8.638, 1.235, 1.005], [7.175, 8.092, 3.252], [8.508, 6.866, 10.263], [10.642, 10.257, 8.475], [1.283, 4.242, 5.331], [7.06, 4.776, 10.734], [3.337, 0.582, 6.867], [3.452, 1.843, 8.914], [6.944, 8.401, 0.062], [4.165, 7.423, 5.236], [7.921, 6.489, 6.193], [3.012, 6.261, 10.713]], "O": [[8.057, 5.795, 5.012], [2.35, 5.598, 2.382], [6.833, 9.691, 0.532], [1.052, 5.076, 6.384], [8.143, 8.821, 2.611], [5.174, 2.834, 1.569], [6.149, 7.41, 0.567], [3.125, 2.204, 3.139], [10.081, 9.07, 8.107], [10.444, 4.298, 7.611], [6.464, 10.758, 2.954], [11.214, 10.932, 5.043], [2.363, 3.416, 5.407], [0.216, 4.49, 1.592], [4.734, 2.236, 5.14], [4.118, 10.728, 6.92], [4.707, 6.382, 5.902], [0.549, 8.23, 10.473], [4.812, 6.008, 1.844], [2.81, 0.811, 9.53], [11.043, 9.284, 3.356], [0.33, 10.869, 7.681], [2.208, 0.537, 6.088], [10.831, 2.174, 9.125], [2.648, 3.44, 0.903], [8.686, 3.269, 5.289], [3.841, 2.954, 9.599], [7.834, 5.697, 10.122], [7.667, 2.06, 1.47], [6.962, 3.826, 3.319], [1.813, 5.645, 11.055], [10.269, 10.868, 9.648], [0.024, 1.951, 6.514], [0.781, 0.939, 11.163], [0.498, 4.284, 4.219], [3.992, 8.612, 5.882], [6.97, 6.15, 7.117], [9.486, 1.611, 0.015], [5.004, 10.505, 4.788], [10.89, 6.634, 7.422], [8.737, 11.224, 1.548], [4.156, 4.519, 3.901], [2.351, 10.058, 11.126], [6.781, 6.86, 2.818], [6.895, 1.883, 6.06], [10.973, 8.625, 5.636], [8.834, 2.192, 7.386], [7.135, 4.566, 0.835], [8.697, 7.583, 6.428], [4.721, 4.856, 7.966], [4.078, 5.528, 10.33], [3.697, 7.2, 3.963], [3.102, 7.613, 10.832], [6.404, 8.706, 4.218], [6.045, 4.051, 5.927], [1.517, 8.263, 1.67], [11.122, 6.648, 3.158], [3.666, 1.714, 7.583], [9.867, 6.889, 10.243], [6.188, 4.016, 9.998], [3.345, 0.967, 0.853], [10.292, 7.972, 1.057], [7.878, 8.091, 10.383], [9.398, 4.613, 3.139]], "Si": [[5.598, 5.366, 6.737], [8.211, 4.389, 4.207], [10.37, 2.677, 7.662], [2.307, 0.399, 11.007], [3.777, 5.843, 3.071], [3.574, 3.092, 4.406], [0.619, 0.445, 6.32], [10.664, 1.066, 10.298], [4.693, 4.317, 9.474], [3.622, 2.357, 1.608], [1.745, 4.742, 1.141], [0.043, 8.043, 2.348], [10.942, 5.037, 3.041], [1.882, 8.553, 0.107], [10.188, 7.988, 6.9], [7.569, 10.182, 1.893], [6.71, 3.312, 1.794]]}}, "run_times": ["melt and quench on the learned potential PET-MAD-S 1.6, 6 runs (98 to 101 atoms): 3,330 to 10,803 s each on 4 vCPUs (AMD EPYC, Intel Xeon).", "r²SCAN+rVV10 relaxation in VASP, 6 runs (98 to 101 atoms): 198 to 913 s each on 16 vCPUs (AMD EPYC, Intel Xeon).", "r²SCAN response to a field in VASP, 4 runs (98 to 101 atoms): 693 to 1,843 s each on 16 vCPUs (AMD EPYC, Intel Xeon).", "r²SCAN+rVV10 force constants in VASP, 4 runs (98 to 101 atoms): 556 to 1,531 s each on 16 vCPUs (AMD EPYC).", "r²SCAN+rVV10 elastic constants in VASP, 6 runs (98 to 101 atoms): 639 to 1,144 s each on 16 vCPUs (AMD EPYC, Intel Xeon).", "HSE06 levels in VASP, 4 runs (98 to 101 atoms): 91 to 168 s each on 16 vCPUs (AMD EPYC, Intel Xeon).", "r²SCAN optical spectrum in VASP, 4 runs (98 to 101 atoms): 321 to 542 s each on 16 vCPUs (AMD EPYC, Intel Xeon).", "r²SCAN response to a field in VASP (again, by damped steps, as the Born charges had missed their sum rule), 3 runs (98 to 101 atoms): 947 to 5,569 s each on 16 vCPUs (AMD EPYC, Intel Xeon)."]}